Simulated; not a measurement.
{"formula": "KTl3Be2F8", "space_group": "P-3m1", "property": "relaxed structure and formation energy", "method": {"name": "r²SCAN", "program": "our DFT code", "known_error": "On oxides and halides in our tests, it missed measured formation enthalpies by 0.07 eV per atom and volumes by 1% on average. Its competing phases and elements may have used any of our builds. Put on one zero, their energies agreed within 0.13 meV per atom in nine of ten, but about one magnetic run in fifty ended in another state."}, "notes": ["A learned potential took the relaxation's first steps, and DFT finished it. No distortion of lower symmetry was looked for, except any that an order of spins or orbitals brings, so the crystal may be unstable against one.", "The values with spin–orbit coupling rest on a further run, with no atom moved. All the others leave it out. In our tests on six compounds, our DFT code and VASP differed by 0.01 eV per atom on average in the coupling's effect on the formation energy.", "The hull is built from a list of measured and predicted phases of these elements, in the same method. Most of those were relaxed by a learned potential and then loosely by DFT, which in a few left the potential's cell as it was.", "Without spin–orbit coupling, which lowers free atoms of Tl, Pb, Bi and Po, the cohesive energy is too high.", "A label such as Tl1 counts that element's sites, in the structure's order.", "The formation energy is relative to bcc K, hcp Tl, hcp Be and F₂ molecules.", "Our list of phases has no other structure of this formula, so none was compared.", "Without spin–orbit coupling, the gap in r²SCAN of a halide of Tl or Pb is typically about 10% too narrow.", "With spin–orbit coupling a gap in r²SCAN is usually too narrow, so it needn't be nearer the real one than the gap without."], "structure": {"cell": {"a": 5.819, "c": 7.861}, "sites": [["K", "1a", 0, 0, 0], ["Tl", "1b", 0, 0, 0.5], ["Tl", "2d", "1/3", "2/3", 0.1976], ["Be", "2d", "1/3", "2/3", 0.706], ["F", "2d", "1/3", "2/3", 0.5096], ["F", "6i", 0.1883, 0.8117, 0.7748]], "relaxed_in": "r²SCAN", "before_relaxation": {"source": "a calculated one, made by putting other elements into a structure from the Materials Project or the Crystallography Open Database and relaxing it with the learned potential PET-OMat", "space_group": "P-3m1", "cell": {"a": 6.031, "c": 7.883}, "sites": [["K", "1a", 0, 0, 0], ["Tl", "1b", 0, 0, 0.5], ["Tl", "2d", "1/3", "2/3", 0.1987], ["Be", "2d", "1/3", "2/3", 0.7119], ["F", "2d", "1/3", "2/3", 0.5139], ["F", "6i", 0.1908, 0.8092, 0.7806]]}}, "values": {"formation_energy_eV_per_atom": -2.796, "energy_above_hull_meV_per_atom": 14, "cohesive_energy_eV_per_atom": 4.35, "band_gap_eV": 4.95, "gap_is_direct": true, "least_direct_gap_eV": 4.95, "density_g_per_cm3": 5.92, "volume_Å3_per_atom": 16.47, "magnetic_order": "none", "formation_energy_with_spin_orbit_eV_per_atom": -2.754, "band_gap_with_spin_orbit_eV": 4.73, "least_direct_gap_with_spin_orbit_eV": 4.74, "dimensions_of_bonding": 3, "is_polar": false, "nearest_neighbours_Å": {"Be–F": 1.54, "Tl–F": 2.45, "K–F": 2.59}, "neighbours": {"K": "6 F at 2.59 Å [KF₆ octahedron, angles 79 to 101°]", "Tl1": "12 F (6 at 2.88 and 6 at 3.36 Å)", "Tl2": "7 F (1 at 2.45 and 6 at 2.93 Å)", "Be": "4 F (1 at 1.54 and 3 at 1.56 Å) [BeF₄ tetrahedron]", "F1": "1 Be at 1.54 Å and 4 Tl (1 at 2.45 and 3 at 3.36 Å)", "F2": "1 Be at 1.56 Å, 1 K at 2.59 Å and 3 Tl (1 at 2.88 and 2 at 2.93 Å)"}, "shortest_distances_of_other_pairs_Å": {"Tl–Be": 3.44, "K–Tl": 3.7}, "lowest_mixture_of_other_formulas": [{"formula": "Tl2BeF4", "space_group": "Pnma", "share_of_atoms": 0.75, "formation_energy_eV_per_atom": -2.64, "structure_is_from": "the Materials Project"}, {"formula": "K2BeF4", "space_group": "Pnma", "share_of_atoms": 0.25, "formation_energy_eV_per_atom": -3.322, "structure_is_from": "the Materials Project"}], "energy_above_that_mixture_meV_per_atom": 14}, "notes_on_the_results": {"notes": ["Through its 12 F, Tl1 shares faces with 6 Tl, and edges with 6 Tl and 6 Be. Through its 7 F, Tl2 shares faces with 3 Tl, edges with 3 Be, and corners with 6 Tl and 1 Be. Through its 4 F, Be shares edges with 6 Tl, and a corner with 1 Tl. That count leaves out K.", "No moments survive from a start with parallel spins.", "The band gap is direct, at L. The valence bands are as high at a point near k = (0.31, 0.31, 0.5), to within 0.01 eV. Here k is in the reciprocal axes of the conventional cell."]}, "run_times": {"relaxation_and_ground_state": ["The learned potential PET-MAD, first guess at the structure, which DFT may not use (14 atoms): 13 s on 4 vCPUs (Intel Xeon).", "Our DFT code, r²SCAN single point, 2 runs (14 atoms): 10 s (36 k-points) and 12 s (48 k-points, spin-polarised) on 4 vCPUs (Intel Xeon).", "Our DFT code, r²SCAN relaxation (14 atoms, 48 k-points, 7 steps): 24 s on 4 vCPUs (Intel Xeon).", "Our DFT code, r²SCAN relaxation (14 atoms, 240 k-points, 2 steps): 10 s on 16 vCPUs (Intel Xeon).", "Our DFT code, r²SCAN single point with band energies, 2 runs (14 atoms, 48 k-points): 12 s (bands at 10 k-points) and 14 s (bands at 40 k-points) on 4 vCPUs (Intel Xeon).", "Our DFT code, r²SCAN+SOC single point with band energies, 2 runs (14 atoms, 36 k-points): 7 s (bands at 11 k-points) and 14 s (with a search for the band edges over many further k-points) on 16 vCPUs.", "Together these used 14 vCPU-minutes."]}}